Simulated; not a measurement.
{"formula": "Ba2(CO3)F2", "space_group": "Pbcn", "property": "electric field gradients and quadrupole couplings", "method": {"name": "r²SCAN", "program": "dft", "known_error": "In our tests on 74 crystals, 83 quadrupole couplings of various elements lay typically 10% from the measured ones, and within 25% four times in five, though small ones can be far off."}, "notes": ["The gradients are for atoms at rest. Vzz is the tensor's principal value of largest size. A coupling is the size of eQVzz/h, for the isotope's tabulated quadrupole moment Q (Stone, IAEA, INDC(NDS)-0833, 2021). A site's number counts its element's sites in the structure's order.", "The remaining notes are on the crystal's structure and ground state.", "The gap in r²SCAN is typically 20 to 30% too narrow, by our tests."], "caution": "Some of these results are doubtful; see the notes after them.", "values": {"sites": {"Ba": {"Vzz_1e21_V_per_m2": 8.52, "asymmetry": 0.54, "isotope": "137Ba", "quadrupole_coupling_size_MHz": 48.6, "highest_NQR_line_MHz": 25.5}, "C": {"Vzz_1e21_V_per_m2": 3.07, "asymmetry": 0.02}, "O1": {"Vzz_1e21_V_per_m2": 11.9, "asymmetry": 0.9, "Vzz_axis": "along b (towards a neighbouring C)", "isotope": "17O", "quadrupole_coupling_size_MHz": 7.35, "highest_NQR_line_MHz": 1.98}, "O2": {"Vzz_1e21_V_per_m2": -12.3, "asymmetry": 0.95, "Vzz_axis": "at 90° to its shortest bond (to C)", "isotope": "17O", "quadrupole_coupling_size_MHz": 7.59, "highest_NQR_line_MHz": 2.02}, "F": {"Vzz_1e21_V_per_m2": -0.91, "asymmetry": 0.8}}}, "structure": {"cell": {"a": 8.36, "b": 8.653, "c": 7.101}, "sites": [["Ba", "8d", 0.1874, 0.1613, 0.0359], ["C", "4c", 0, 0.5152, 0.25], ["O", "4c", 0, 0.6652, 0.25], ["O", "8d", 0.1283, 0.4412, 0.2067], ["F", "8d", 0.1186, 0.1185, 0.4063]], "relaxed_in": "r²SCAN", "starting_structure": "a guess, made by putting other elements into another crystal's structure, and relaxing or resizing it with learned potentials"}, "ground_state": {"method": "r²SCAN", "program": "dft", "energy_above_hull_meV_per_atom": 9, "magnetic_order": "none"}, "notes_on_the_results": {"notes": ["By Löwdin's projections, O1's p orbital along the axis of Vzz holds 1.42 electrons, and the two across it 1.72 each on average; O2's p orbital along the axis of Vzz holds 1.81 electrons, and the two across it 1.53 each on average. These counts move charge from anions to cations, so they compare only between sites with like neighbours, and to about 0.03 electron. In our tests such counts followed large changes of a gradient, but not always those of about 10%.", "Where the asymmetry is near 1, Vzz's sign and axis say little."]}, "run_times": {"this_property": ["r²SCAN single point with electric field gradients (32 atoms, 72 k-points): 12 s on 16 vCPUs (AMD EPYC).", "r²SCAN single point (32 atoms, 72 k-points): 16 s on 16 vCPUs (AMD EPYC).", "Together these used 7.5 vCPU-minutes."]}}